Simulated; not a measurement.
{"formula": "CdZnS2", "space_group": "P-4m2", "property": "Raman spectrum", "method": {"name": "harmonic modes at Γ, from force constants, Born charges and Raman tensors by perturbation theory in r²SCAN, with Placzek's formula for a powder's areas at 532 nm and 300 K, off resonance", "program": "The DFT code, with our own scripts for the modes, their symmetries and their areas", "known_error": "In our tests on 40 insulators, half of 110 measured Raman lines were met within 1.4%, and nine in ten within 7%; the line of largest area was the one that is measured strongest in 8 of 10 crystals (whose spectra we took from memory), and no efficiency was set against a measured one."}, "notes": ["Strongest means of largest area. Widths aren't calculated, and a narrow line may stand taller.", "Only a few kinds of bond are examined in naming a mode's motion, so it may also stretch others.", "Stability away from Γ wasn't calculated.", "The remaining notes are on the crystal's structure and ground state.", "The gap in r²SCAN is typically 20 to 30% too narrow, by our tests."], "caution": "Some of these results are doubtful; see the notes after them.", "values": {"lines_allowed_by_symmetry": 6, "strongest_line_cm-1": 70, "strongest_line_percent_of_area": 45, "strongest_line_efficiency_1e-9_per_cm_per_sr": 150, "total_efficiency_1e-9_per_cm_per_sr": 340, "lines": [{"frequency_cm-1": 70, "symmetry": "E", "area_percent_of_strongest": 100, "kinetic_energy_and_motion": "Zn 46%, Cd 39%, S 15%"}, {"frequency_cm-1": 180, "symmetry": "B2", "area_percent_of_strongest": "<1", "kinetic_energy_and_motion": "Zn 51%, Cd 46%"}, {"frequency_cm-1": 244, "symmetry": "E", "area_percent_of_strongest": 27, "kinetic_energy_and_motion": "S 73%, Zn 15%"}, {"frequency_cm-1": 255, "symmetry": "B2", "area_percent_of_strongest": 11, "kinetic_energy_and_motion": "S 71%, Zn 22%; stretches Zn–S"}, {"frequency_cm-1": 286, "symmetry": "E", "area_percent_of_strongest": 19, "kinetic_energy_and_motion": "S 85%; stretches Zn–S"}, {"frequency_cm-1": 308, "symmetry": "A1", "area_percent_of_strongest": 65, "kinetic_energy_and_motion": "S 100%"}], "optical_modes_by_where_symmetry_allows_them": {"Raman": "A1", "Raman and infrared": "2B2 + 3E"}, "mean_electronic_permittivity": 5.5}, "structure": {"cell": {"a": 3.955, "c": 5.705}, "sites": [["Cd", "1a", 0, 0, 0], ["Zn", "1c", 0.5, 0.5, 0.5], ["S", "2g", 0, 0.5, 0.276]], "relaxed_in": "r²SCAN", "starting_structure": "a calculated one from the Materials Project"}, "ground_state": {"method": "r²SCAN", "program": "dft", "energy_above_hull_meV_per_atom": 20, "magnetic_order": "none"}, "notes_on_the_results": {"notes": ["With a least direct gap of only 1.93 eV in r²SCAN, the Raman strengths are rough, and in our test a gap of 1.2 eV gave ZnO the wrong strongest line. They grow fast as a gap narrows, so any error in the gap shows in them, and a laser of 2.33 eV that is near the real gap, or above it, gives other strengths, by resonance.", "Polar modes are given at their transverse frequencies, with only the Raman area that is scattered within about 15 cm⁻¹ of those. Their longitudinal and oblique waves scatter at other frequencies, up to 320 cm⁻¹, and are left out of the lines, the total and the shares.", "The remaining notes are on the crystal's structure and ground state.", "Another structure of this formula, one built by analogy in space group I-42d, lies 12 meV per atom below the crystal."]}, "run_times": {"this_property": ["r²SCAN DFPT Γ-point phonons, permittivity and Born charges with their ground state (4 atoms, 150 k-points, further k-points of its own for the field's response): 46 s on 4 vCPUs (AMD EPYC).", "r²SCAN DFPT Raman tensors and χ⁽²⁾ with their ground state (4 atoms, 144 k-points, 968-point k-mesh for the density and further k-points of its own for the field's response): 7 s on one H100 GPU.", "Together these used 3.1 vCPU-minutes and 7 s of an H100."]}}